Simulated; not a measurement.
{"formula": "Cd5MnBr12", "space_group": "C2/m", "property": "effective masses", "method": {"name": "r²SCAN+U+rVV10 without spin–orbit coupling or phonons, as the bare bands' conductivity masses, averaged over each edge's carriers at 300 K", "program": "The DFT code and BoltzTraP2 26.3.1"}, "notes": ["The layers lie in the ab plane.", "A carrier's mass is the harmonic mean over directions.", "The distance to the next band is the least at one k-point, among the states within 0.1 eV of the edge.", "The moments are held in their order, which a real crystal may have lost at 300 K. Another order, even of nearly the same energy, can halve or double a heavy mass.", "Values are capped at 50 mₑ. A heavier mass is only rough, and the interpolation's noise can make it far too light.", "The calculated cell is nearly 6 copies of a smaller one. That folds the bands, so the next band can be the same one, brought from another wavevector.", "These masses can depend strongly on the U, and with the same U two codes differed by a quarter in one of our tests. Real carriers in such a crystal may hop as small polarons, which are left out.", "The remaining notes are on the crystal's structure and ground state.", "In our tests on five chlorides and bromides, the gap in r²SCAN with a U was up to 1.5 eV too narrow.", "r²SCAN+U+rVV10 can choose the wrong magnetic order, or give one to a crystal that really has none."], "caution": "Some of these results are doubtful; see the notes after them.", "structure": {"cell": {"a": 6.861, "b": 11.884, "c": 12.763, "beta": 79.69}, "sites": [["Cd", "2a", 0, 0, 0], ["Cd", "4g", 0, 0.3333, 0], ["Cd", "4h", 0, 0.1667, 0.5], ["Mn", "2d", 0, 0.5, 0.5], ["Br", "4i", 0.1341, 0, 0.6227], ["Br", "4i", 0.2913, 0, 0.1255], ["Br", "8j", 0.1216, 0.3375, 0.6227], ["Br", "8j", 0.2084, 0.1668, 0.8745]], "relaxed_in": "r²SCAN+U+rVV10 (U = 1.7 eV on Mn)", "starting_structure": "a calculated one from the Alexandria database"}, "values": {"electron_mass_mₑ": 0.31, "electron_masses_by_direction_mₑ": {"along a": 0.3, "along b": 0.3, "normal to the ab plane": 0.35}, "electron_mass_within_layers_mₑ": 0.3, "electron_density_of_states_mass_mₑ": 0.31, "effective_density_of_conduction_states_at_300_K_per_cm3": 4.2e+18, "distance_to_the_next_conduction_band_of_its_spin_eV": 0.54, "hole_mass_mₑ": 12, "hole_masses_by_direction_mₑ": {"along b": 5.2, "at 5° from c": 27, "at 5° from the normal to the bc plane": "over 50"}, "hole_mass_within_layers_mₑ": 9.5, "hole_density_of_states_mass_mₑ": 9.1, "effective_density_of_valence_states_at_300_K_per_cm3": 6.9e+20, "distance_to_the_next_valence_band_of_its_spin_eV": 0.0}, "ground_state": {"method": "r²SCAN+U+rVV10", "program": "dft", "energy_above_hull_meV_per_atom": 1, "magnetic_order": "antiferromagnetic", "kind_of_order_is_decided_in_this_method": false}, "notes_on_the_results": {"notes": ["Holes: 5.18 mₑ along b, 26.6 at 5° from c and 55 at 5° from the normal to the bc plane, with a harmonic mean of 12.1. Within the layers the mass runs from 5.18 mₑ along b to 54 along a, with a harmonic mean of 9.46, or 9.39 with the heavier counted as 50. Their density-of-states mass, with all bands and valleys, is 9.14 mₑ. At the edge's own wavevector, the next band of its spin lies 0.08 eV lower. Among the states within 0.1 eV of the edge, that vertical distance falls to zero.", "A check of the slopes at some points suggests that the interpolation makes the holes about 8% too heavy.", "The remaining notes are on the crystal's structure and ground state.", "The magnetic order is undecided, since the lowest states are too close to rank with confidence."], "on_the_method": {"known_error": "We have no test on magnets or on bands as narrow as its holes', whose masses depend strongly on the functional and the U, and whose real carriers often hop as small polarons."}}, "run_times": {"this_property": ["r²SCAN+U+rVV10 single point with band energies, 9 runs (36 atoms, 48 k-points, spin-polarised): from 50 s (bands at 1 k-point) to 8.7 min (bands at 160 k-points) on 16 vCPUs (Intel Xeon), summing to 45 min.", "BoltzTraP2, band interpolation and Boltzmann transport (36 atoms, 20 bands, 368 irreducible k-points): 11 s on 4 vCPUs (AMD EPYC).", "Together these used 12 vCPU-hours."]}}